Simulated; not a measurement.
{"formula": "SrZr0.375Sn0.625O3", "space_group": "Pnma", "property": "random alloy", "of": {"alloy": "SrZr1-xSnxO3", "x": 0.625}, "method": {"name": "r²SCAN on a special quasirandom cell of 120 atoms, at 0 K and without the entropy of mixing; the gap is HSE06's without spin–orbit coupling, self-consistent on one k-point, plus what a dense mesh adds in the end members, and with degenerate band edges averaged", "program": "The DFT code, and icet 4.0 for the arrangement", "known_error": "In our tests on seven alloys with a gap and no moments, whose interaction parameters were between 0 and 0.25 eV, those lay 0.03 eV from measured or fitted values on average, usually above."}, "notes": ["The distances are means over each shared site's 6 nearest atoms."], "values": {"band_gap_eV": null, "end_members_gaps_in_this_structure_eV": {"SrZrO3": 5.31, "SrSnO3": 3.53}, "mixing_energy_meV_per_atom": -7.7, "interaction_parameter_eV_per_shared_site": -0.163, "formation_energy_eV_per_atom": -2.906, "density_g_per_cm3": 6.0, "volume_Å3_per_atom": 13.5, "volume_above_vegards_law_percent": 0.1, "mean_nearest_neighbour_distances_Å": {"Zr–O": 2.09, "Sn–O": 2.07}}, "structure": {"cell": {"a": 5.771, "b": 8.134, "c": 5.751}, "sites": [["Sr", "4c", 0.0268, 0.25, 0.4941], [{"Zr": 0.375, "Sn": 0.625}, "4a", 0, 0, 0], ["O", "4c", 0.4857, 0.25, 0.5684], ["O", "8d", 0.2181, 0.5361, 0.7179]], "relaxed_in": "r²SCAN", "starting_structure": "one between the relaxed SrZrO3 and SrSnO3, both begun in the structure of SrZrO3, which is a measured one from the Crystallography Open Database"}, "ground_state": {"method": "r²SCAN", "program": "dft", "energy_above_hull_meV_per_atom": 4}, "notes_on_the_results": {"notes": ["Its gap in HSE06 has no value. Taken as they stand, this cell's levels give 4.68 eV, but that is 0.5 eV above the line between the end members' gaps, and so small a cell probably lacks the clusters that would narrow it. The rise could instead come from a band edge that is a different state in each end member.", "Among measured and predicted phases the hull is of Sr2ZrSnO6 (P2_1/c) and SrSnO3 (Pnma), and lies 12 meV per atom below the end members in this structure, from which the mixing energy is taken.", "The structure is the supercell's average, in SrZrO3's symmetry, and the atoms lie up to 0.06 Å from its sites. A learned potential took the relaxation's first steps, and DFT finished it.", "The formation energy is relative to fcc Sr (ferromagnetic in r²SCAN, unlike the real metal; the moments lower that metal by about 8 meV per Sr atom), grey Sn, ω-Zr (lower in r²SCAN than its usual form) and O₂ molecules."]}, "run_times": {"this_property": ["r²SCAN single point, 2 runs (20 atoms): 14 s (150 k-points) and 18 s (36 k-points, spin-polarised) on 4 vCPUs.", "r²SCAN relaxation (20 atoms, 36 k-points, 4 steps): 3 s on one H100 GPU.", "r²SCAN single point with band energies, 6 runs: from 15 s (20 atoms, 36 k-points, bands at 7 k-points) to 97 s (120 atoms, 1 k-point, bands at 4 k-points) on 4 vCPUs, summing to 3.1 min.", "The learned potential PET-MAD, first guess at the structure, which DFT may not use (20 atoms): 13 s on 4 vCPUs (AMD EPYC).", "r²SCAN single point, 4 runs (20 atoms): from 21 s (48 k-points) to 30 s (150 k-points) on 4 vCPUs (Intel Xeon), summing to 96 s.", "r²SCAN relaxation (20 atoms, 36 k-points, 4 steps): 20 s on 4 vCPUs (Intel Xeon).", "r²SCAN relaxation (120 atoms, 2×2×2 k-mesh, 4 steps): 40 s on 16 vCPUs (AMD EPYC).", "r²SCAN single point with band energies (20 atoms, 36 k-points, bands at 72 k-points): 12 s on 16 vCPUs (Intel Xeon).", "r²SCAN single point with band energies (20 atoms, 36 k-points, bands at 18 k-points): 19 s on 4 vCPUs (Intel Xeon).", "The learned potential PET-MAD, relaxations of the shaken end members, with the choice of their supercell (120 atoms): 60 s on 4 vCPUs (AMD EPYC).", "HSE06 single point with band energies, 4 runs (20 atoms, bands at 3 k-points): from 21 s (24 k-points) to 1.7 min (32 k-points) on 16 vCPUs (Intel Xeon), summing to 4.1 min.", "icet and the learned potential PET-MAD, search for a special quasirandom structure, and its relaxation to start DFT from (120 atoms): 58 s on 4 vCPUs (AMD EPYC).", "r²SCAN+SOC single point with band energies, 2 runs (20 atoms, 6 k-points, bands at 3 k-points): 48 to 52 s each on 4 vCPUs (Intel Xeon).", "HSE06 single point with unfolded bands, 2 runs (120 atoms, 1 k-point): 13 min (bands at 2 k-points) and 18 min (bands at 1 k-point) on 16 vCPUs.", "Together these used 10 vCPU-hours and 3 s of an H100.", "Its runs, timed or not, include those on its pure end members."]}}